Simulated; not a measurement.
{"formula": "Cu6TaVS8", "space_group": "P-4m2", "property": "electronic permittivity and Born charges", "method": {"name": "HSE06 perturbation theory, with the ions held, on the structure from r²SCAN", "program": "dft", "known_error": "In our tests of HSE06 on 19 crystals without moments, the electronic permittivity was typically 2% from the measured one, and at worst 35% too low."}, "notes": ["The indices and the reflectance, at normal incidence, hold well below the gap and above the vibrations, and the polarisability is by Clausius and Mossotti's relation. A single permittivity is a mean over directions, and the single index and the reflectance follow from the mean electronic permittivity. The principal indices are listed lowest first, and the birefringence is their spread.", "Tensors have x along a and y in the plane of a and b, and a Born tensor is that of the atom at its site's listed position, with a row for each direction of the field. An element's sites are numbered in the structure's order.", "The structure's stability wasn't tested in HSE06.", "The values leave out spin–orbit coupling.", "The remaining notes are on the crystal's structure and ground state.", "r²SCAN puts Cu's and Ag's filled d levels too high, so such a compound's gap is typically 0.6 to 1.1 eV too narrow, and can close."], "caution": "Some of these results are doubtful; see the notes after them.", "values": {"electronic_permittivity": 5.58, "refractive_index": 2.36, "principal_refractive_indices": [2.361, 2.361, 2.364], "birefringence": 0.003, "reflectance_below_the_gap": 0.164, "electronic_polarisability_Å3_per_formula_unit": 46.3, "electronic_permittivity_tensor": [[5.57, 0, 0], [0, 5.57, 0], [0, 0, 5.59]], "born_charges_e": [{"site": "Cu1", "mean": 0.17, "tensor": [[0.3, 0, 0], [0, 0.3, 0], [0, 0, -0.08]]}, {"site": "Cu2", "mean": 0.28, "tensor": [[0.41, 0, 0], [0, 0.41, 0], [0, 0, 0.02]]}, {"site": "Cu3", "mean": 0.23, "tensor": [[0.17, -0.19, 0.08], [-0.19, 0.17, -0.08], [0.07, -0.07, 0.35]]}, {"site": "Ta", "mean": 2.5, "tensor": [[2.51, 0, 0], [0, 2.51, 0], [0, 0, 2.47]]}, {"site": "V", "mean": 1.85, "tensor": [[1.83, 0, 0], [0, 1.83, 0], [0, 0, 1.88]]}, {"site": "S1", "mean": -0.6, "tensor": [[-1.18, 0, 0.81], [0, -0.02, 0], [0.85, 0, -0.61]]}, {"site": "S2", "mean": -0.82, "tensor": [[-1.28, 0, -0.65], [0, -0.38, 0], [-0.62, 0, -0.81]]}]}, "structure": {"cell": {"a": 7.685, "c": 5.438}, "sites": [["Cu", "1a", 0, 0, 0], ["Cu", "1b", 0.5, 0.5, 0], ["Cu", "4i", 0.2461, 0.2461, 0.5], ["Ta", "1c", 0.5, 0.5, 0.5], ["V", "1d", 0, 0, 0.5], ["S", "4j", 0.2336, 0, 0.2647], ["S", "4k", 0.2546, 0.5, 0.2562]], "relaxed_in": "r²SCAN", "starting_structure": "a calculated one from the Materials Project"}, "ground_state": {"method": "r²SCAN", "program": "dft", "energy_above_hull_meV_per_atom": 0, "magnetic_order": "none"}, "notes_on_the_results": {"notes": ["Where the gap without exact exchange is narrow or closed, as it is here, HSE06's electronic permittivity can be far off."]}, "run_times": {"this_property": ["HSE06 single point (16 atoms, 24 k-points): 21 s on 16 vCPUs (Intel Xeon).", "HSE06 DFPT permittivity and Born charges with their ground state (16 atoms, 24 k-points, further k-points of its own for the field's response): 64 s on 32 vCPUs (Intel Xeon).", "Together these used 40 vCPU-minutes."]}}